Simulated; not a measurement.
{"step": "SiF4* → SiF3* + F*", "covered_by": "Si*, 18 in the cell, or 16.4 a nm²", "face": "Ir(211)", "about": "Part of a network of reactions for the thermal atomic layer deposition of Ir on itself. The slab was cut from the crystal at rev-vdW-DF2's lattice (a = 3.859 Å), and is 8.5 Å thick, with its lowest 50% of atoms held. It has (111) terraces three atoms wide, between (100) steps. In rev-vdW-DF2's tests of this slab with Cl, CO and an adatom, a finer k-mesh than the energies' moved an energy of adsorption by up to 0.008 eV (0.4%), a wider cell (where the site was the same) by 0.009 eV (0.5%), and more held layers by 0.02 eV (1.2%), where the percentages are of those energies' mean size.", "method": "Plane-wave PAW DFT in our DFT code. rev-vdW-DF2 made the structures and vibrations, from starts that learned potentials proposed, and r²SCAN+rVV10, optB88-vdW and RPBE are single points on those structures. optB88-vdW is close kin to rev-vdW-DF2, so their agreement shows little. RPBE has no dispersion, so it binds large fragments too weakly, to the slab and to each other. A star marks what is adsorbed. Energies are electronic, with no zero-point energy unless they say so. PET-MAD ran with D3 dispersion. The slab is Ir72, with its lowest 36 atoms held, in a cell of 1.09 nm² by 30 Å, with a dipole correction. Its k-mesh is 2×2 shifted for structures and 3×3 shifted for energies, which are extrapolated from a Gaussian smearing of 0.2 eV. Each energy had a search for lower electronic states. rev-vdW-DF2's also tested for a magnet, and the other methods have spin only where it found one. In a bond or a structure the slab's atoms are marked (s) and the layer's (l), and z is from the slab's highest atom under the layer alone. Atoms count as bonded within 1.22 times the sum of their covalent radii plus 0.1 Å, and hollows of different stacking aren't told apart. Wavenumbers are with the slab held still, so by the reduced mass the stretch of a bond to one of its atoms is too low, by up to about half where that atom is much the lighter. The layer is held still too, so the stretch of a heavy atom's bond to one of its light atoms can be several times too low. The layer serves as the surface. Its atoms stay near their places in the lowest arrangement found in which all touch the slab, and none of the slab's moves by over about 1.8 Å. Each energy is taken against that layer alone. Whatever the equation names is added to the whole layer. Whether such a layer would form, or last at a process's temperature, isn't tested here. Each reactant and product is at its lowest found, in a cell of its own with the whole layer. But SiF4* was sought by landing the free molecule, so a lower form may lie behind a barrier. A path may pass through such a form, and the values still count from the given one.", "the_layer_alone_in_rev-vdW-DF2": {"copies_by_their_bonds": {"Si to 5 Ir": 6, "Si to 3 Ir": 5, "Si to 2 Ir": 4, "Si to 1 Ir": 3}, "contacts_of_bonding_length_between_copies": {"Si–Si": 30}}, "search": "The learned potential PET-MAD began 18 scans and 40 guesses with the bonds half made, and refined the lowest. DFT tried 3 of its lowest paths, and a lower one may exist. Moves between sites are taken to be faster than the step.", "known_errors": ["Against 15 barriers of small molecules on Ru, Rh, Ir and NiAl, derived from measurements (three are those of functionals that match molecular beams, one of them RPBE), the mean absolute error was 0.41 eV (46% of the mean size) in rev-vdW-DF2, 0.50 (55%) in r²SCAN+rVV10, 0.35 (39%) in optB88-vdW and 0.16 (18%) in RPBE. On average rev-vdW-DF2 put the 7 from the gas 0.56 eV (77%) too low, the 5 splittings on the surface 0.29 eV (31%) too low and the 3 recombinations 0.28 eV (22%) too high. In rev-vdW-DF2, 29 differences between them of over 0.2 eV (0.87 on average) were 58% off, and 86% had the right sign. So rev-vdW-DF2 missed our pass mark (0.2 eV and 25%, with differences under 50% off and 85% right in sign). RPBE met it. Trends between faces are barely tested. No measured case had a halogen, a precursor or a large ligand, or was on Mo or a silicide.", "That check is of clean faces. Among spectators only two values were checked, water's binding among O on Ru and CO's barrier to burning among O on Rh (with 0.44 of a layer, against the measured 0.5), and the mean absolute error was 0.18 eV (20% of the mean size) in rev-vdW-DF2, 0.33 (37%) in r²SCAN+rVV10, 0.18 (21%) in optB88-vdW and 0.27 (30%) in RPBE. These are too few for a pass.", "A lower arrangement may exist. A fragment that is no step's reactant has seldom had such a start.", "Of 161 random states and tops on covered faces, a search twice as long from another seed found one lower by over 0.1 eV for 29 (18%), by 1.12 eV at most, and only a higher one for 25. It found one for 1 of the 2 that had none.", "In 14 random cases with no spin in the narrower cells, VASP's r²SCAN+rVV10 gave the saddles' heights over their two ends within 0.008 eV of this program's on average (1.0% of their mean size), and 0.04 eV at worst."], "outcome": "The top is a saddle that was converged on DFT's forces, with a negative curvature along its mode. DFT relaxations from its two sides gave the structures before and after it. Those could stop at 0.05 eV/Å, so either may be a shelf and no true minimum.", "top_above_the_reactants_eV": {"covered": {"rev-vdW-DF2": 0.99, "r²SCAN+rVV10": 0.96, "optB88-vdW": 0.98, "RPBE": 1.12, "range": "0.16 eV, 16% of their mean size (0.03 eV without RPBE)"}, "clean": {"rev-vdW-DF2": 0.72, "r²SCAN+rVV10": 0.66, "optB88-vdW": 0.75, "RPBE": 0.96}}, "top_above_the_free_molecule_eV": {"covered": {"rev-vdW-DF2": 0.49, "r²SCAN+rVV10": 0.49, "optB88-vdW": 0.41, "RPBE": 1.14, "range": "0.73 eV, 115% of their mean size (0.08 eV without RPBE)", "signs": "agree"}, "clean": {"rev-vdW-DF2": 0.48, "r²SCAN+rVV10": 0.28, "optB88-vdW": 0.42, "RPBE": 1.1}}, "top_above_the_products_eV": {"covered": {"rev-vdW-DF2": 1.7, "r²SCAN+rVV10": 1.76, "optB88-vdW": 1.7, "RPBE": 1.72, "range": "0.06 eV, 3% of their mean size (0.06 eV without RPBE)"}, "clean": {"rev-vdW-DF2": 0.93, "r²SCAN+rVV10": 1.02, "optB88-vdW": 0.9, "RPBE": 0.95}}, "reaction_energy_eV": {"covered": {"rev-vdW-DF2": -0.71, "r²SCAN+rVV10": -0.8, "optB88-vdW": -0.72, "RPBE": -0.6, "range": "0.20 eV, 28% of their mean size (0.09 eV without RPBE)", "signs": "agree"}, "clean": {"rev-vdW-DF2": -0.21, "r²SCAN+rVV10": -0.37, "optB88-vdW": -0.14, "RPBE": 0.01}}, "rise_of_the_top_from_the_clean_face_eV": {"rev-vdW-DF2": 0.01, "r²SCAN+rVV10": 0.21, "optB88-vdW": -0.01, "RPBE": 0.04, "range": "0.22 eV, of values near zero (0.22 eV without RPBE)", "signs": "too near zero to tell"}, "rates": {"about": "By transition-state theory, at kT/h over the highest in free energy of the top and the two sides, with no tunnelling, diffusion or count of equivalent paths. Where two fragments meet, a constant is per site, and is to be multiplied by both coverages. The adsorbate's atoms vibrate harmonically on a rigid slab, with imaginary modes and those under 50 cm⁻¹ raised to that, which understates the entropy of what is loosely bound. They leave out the layer's own vibrations and the entropy of its arrangements.", "°C": [200, 300, 400], "forward": {"rev-vdW-DF2_zero_point_change_to_the_top_eV": -0.04, "rev-vdW-DF2_prefactor_over_the_top_at_300_°C_per_s": "2.4e+11", "log10_rate_constant_per_s": {"rev-vdW-DF2": [1.2, 3.0, 4.2], "r²SCAN+rVV10": [1.5, 3.3, 4.5], "optB88-vdW": [1.3, 3.1, 4.3], "RPBE": [-0.2, 1.8, 3.3], "range": [1.7, 1.5, 1.2], "range_without_RPBE": [0.3, 0.3, 0.3]}}, "backward": {"rev-vdW-DF2_zero_point_change_to_the_top_eV": -0.01, "rev-vdW-DF2_prefactor_over_the_top_at_300_°C_per_s": "1.1e+12", "log10_rate_constant_per_s": {"rev-vdW-DF2": [-6.0, -2.9, -0.6], "r²SCAN+rVV10": [-6.7, -3.4, -1.1], "optB88-vdW": [-6.0, -2.9, -0.7], "RPBE": [-6.2, -3.0, -0.8], "range": [0.7, 0.5, 0.5], "range_without_RPBE": [0.7, 0.5, 0.5]}}, "from_the_gas": {"about": "Of an ideal gas that is trapped at every collision, and then either leaves or takes this step, on 15 sites a nm².", "collisions_per_site_and_s_at_10_Pa": [7900.0, 7200.0, 6600.0], "log10_chance_per_collision": {"rev-vdW-DF2": [-8.8, -7.7, -6.9], "r²SCAN+rVV10": [-8.7, -7.7, -6.9], "optB88-vdW": [-7.9, -7.0, -6.3], "RPBE": [-15.7, -13.4, -11.8], "range": [7.8, 6.4, 5.5], "range_without_RPBE": [0.9, 0.7, 0.6]}}}, "in_rev-vdW-DF2": {"apart": {"SiF4*": "no bond to the slab", "F*": "F to 1 Si", "SiF3*": "Si to 1 Si"}, "along_the_path": {"before": {"eV_against_the_top_on_the_structures_mesh": -0.05, "parting_Si2–F5_Å": 1.67, "bonded": "Si to 1 Si"}, "top": {"eV_against_the_top_on_the_structures_mesh": 0.0, "parting_Si2–F5_Å": 1.76, "bonded": "Si to 1 Si"}, "after": {"eV_against_the_top_on_the_structures_mesh": -0.9, "parting_Si2–F5_Å": 3.37, "bonded": "Si to 1 Si; F to 1 Si"}}, "at_the_top": {"bonds_to_the_slab_Å": {"Si2–Si(l)": [2.42]}, "own_bonds_Å": {"F1–Si2": 1.6, "Si2–F3": 1.61, "Si2–F4": 1.66, "Si2–F5": 1.76}, "bader_charge_e": -0.43, "bader_charges_e": {"F1": -0.84, "Si2": 2.97, "F3": -0.85, "F4": -0.85, "F5": -0.86}, "work_function_eV": {"the_layer_alone": 4.72, "with_it": 5.7}, "wavenumbers_cm-1": "26i 28 47 76 121 140 185 334 345 367 411 477 712 777 903", "structure_Å": "F1 0.00 0.00 4.59; Si2 -0.10 -1.44 3.90; F3 0.29 -2.71 4.81; F4 -1.74 -1.62 4.09; F5 1.57 -1.31 3.35; Si(l) -0.66 -1.60 1.55"}}, "notes": ["SiF4* is taken as it lands from the gas, with no full bond from its Si to the slab. A form with one may be much lower, and may be the one in which it lands on another face."], "doubts": ["Some of these results are doubtful; see the notes after them."], "notes_on_the_results": {"doubts": ["SiF4* moves distant atoms of the slab or the layer by up to 0.48 Å, so its energy may include a change of the face itself.", "F* moves distant atoms of the slab or the layer by up to 0.41 Å, so its energy may include a change of the face itself.", "SiF3* moves an atom of the slab or the layer by 1.6 Å, so it doesn't simply lie on the face as that was cut.", "The layer itself may not last. In rev-vdW-DF2 a structure of it in which a copy rose out of contact with the slab lay 0.56 eV lower, and was set aside."]}, "run_times": ["a search for a fragment's layers with the learned potential PET-MAD (98 atoms): 3,565 s on 16 vCPUs (AMD EPYC).", "anneals by molecular dynamics, and relaxations with a learned potential, and not DFT (90 atoms): 182 s on one shared H100.", "relaxations with a learned potential, and not DFT (90 atoms): 1 s on one shared H100.", "rev-vdW-DF2 relaxation of a slab in our DFT code, 5 runs (90 atoms): 215 to 306 s each on 16 vCPUs (AMD EPYC).", "rev-vdW-DF2 single point on a slab in our DFT code, with a search for lower electronic states, 4 runs (90 to 95 atoms): 36 to 911 s each on 16 vCPUs (AMD EPYC).", "a search for a fragment's poses with the learned potential PET-MAD (95 atoms): 894 s on 16 vCPUs (AMD EPYC).", "a search for a step's saddles with the learned potential PET-MAD (95 atoms): 3,364 s on 16 vCPUs (Intel Xeon).", "rev-vdW-DF2 search for a saddle and its ends in our DFT code, with the learned potential PET-MAD choosing the steps (95 atoms): 1,193 s on 16 vCPUs (AMD EPYC).", "r²SCAN+rVV10 single point on a slab in our DFT code, with a search for lower electronic states, 2 runs (90 to 95 atoms): 276 to 322 s each on 16 vCPUs (AMD EPYC).", "optB88-vdW single point on a slab in our DFT code, with a search for lower electronic states, 2 runs (90 to 95 atoms): 90 to 170 s each on 16 vCPUs (Intel Xeon).", "RPBE single point on a slab in our DFT code, with a search for lower electronic states, 2 runs (90 to 95 atoms): 57 to 77 s each on 16 vCPUs (AMD EPYC).", "rev-vdW-DF2 force constants of an adsorbate by finite differences in our DFT code (95 atoms): 1,145 s on 16 vCPUs (Intel Xeon)."]}